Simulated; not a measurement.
{"formula": "LaCrC", "space_group": "P4/nmm", "property": "altermagnetism and spin splitting", "method": {"name": "r²SCAN+rVV10", "program": "dft", "known_error": "Its classing of a given order agreed with a second analysis for all 137 antiferromagnets in our tests, so it is as sure as the calculated order and structure."}, "notes": ["In the calculated order, spins are opposed in all of the Cr–Cr pairs at 2.40 Å and in none at 3.39 Å. The real crystal's pattern can be another.", "The remaining notes are on the crystal's structure and ground state.", "r²SCAN puts the magnetic metals Cr, Fe and Co too low in energy beside many of their compounds, so one that has been made can seem unstable, most of all where that element is among its competing phases.", "r²SCAN+rVV10 can give a metal moments that are too large, or that the real one lacks, and can choose the wrong order."], "values": {"is_altermagnet": false, "largest_spin_moment_within_a_sphere_μB": 1.32}, "structure": {"origin_choice": 2, "cell": {"a": 3.391, "c": 9.175}, "sites": [["La", "2c", 0.25, 0.25, 0.29], ["Cr", "2a", 0.75, 0.25, 0], ["C", "2c", 0.25, 0.25, 0.8637]], "relaxed_in": "r²SCAN+rVV10", "starting_structure": "a calculated one from the Alexandria database"}, "ground_state": {"method": "r²SCAN+rVV10", "program": "dft", "energy_above_hull_meV_per_atom": 58, "magnetic_order": "antiferromagnetic"}, "notes_on_the_results": {"notes": ["It isn't an altermagnet, since a translation takes one spin's atoms to the other's, which makes the two spins' bands the same at every k-point. None of the orders that were searched is one."]}}